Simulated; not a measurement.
{"formula": "Mn2TaAl", "space_group": "Fm-3m", "property": "orbital make-up of the electronic states", "method": {"name": "r²SCAN, with Löwdin's projections of the states", "program": "our DFT code", "known_error": "In our tests on 61 crystals, our DFT code and VASP agreed within 0.05 eV on a centre and 1 point on a share nine times in ten, but another choice of orbitals often changes a share by 10 to 60% of itself, and typically moves a centre by 0.1 eV, or by 0.3 for an early metal's d and 0.7 for a metal's p."}, "notes": ["Our DFT code projects the states on free atoms' orbitals, made orthogonal by Löwdin's method, and our own script averages over energy, so counts and shares are approximate.", "A shell's centre is the mean energy of the middle 80% of its filled states, over all its element's atoms, and its marks are the means around their 10% and 90% points. Its count includes its share of the bonds, so a formally empty shell has one too.", "Energies are from the Fermi level, and states are counted down to −12 eV, or −17 for Ta 5d and Al 3p. A shell may have gaps between its marks, so its centre is a mean and needn't be a level. Weight in a distant band can pull a mark far out, and the centre too.", "Densities of states are of both spins, and are converged to about 5%, except beside narrow peaks and in dips. Those at the Fermi level are averaged over about 0.1 eV, so beside a steep edge they take in its tail.", "The rest of the states lies in shells that aren't named, such as most elements' outer s, or in no orbital, as between the atoms. Most metals' empty p shells aren't projected on, so their neighbours' counts and shares take in part of that weight.", "These states are calculated without spin–orbit coupling, which would split Ta 5d.", "The remaining notes are on the crystal's structure and ground state.", "The magnetic orders were compared without spin–orbit coupling, which is strong on Ta, and can change which is lowest.", "r²SCAN can give a metal moments that are too large, or that the real one lacks, and can choose the wrong order."], "structure": {"cell": {"a": 6.145}, "sites": [["Mn", "8c", 0.25, 0.25, 0.25], ["Ta", "4a", 0, 0, 0], ["Al", "4b", 0.5, 0.5, 0.5]], "relaxed_in": "r²SCAN", "starting_structure": "a calculated one from the Materials Project"}, "values": {"filled_shells": {"Mn 3d": {"electrons_per_atom": 5.8, "centre_eV": -2.48, "lower_mark_eV": -4.1, "upper_mark_eV": -0.7}, "Ta 5d": {"electrons_per_atom": 4.2, "centre_eV": -2.47, "lower_mark_eV": -5.0, "upper_mark_eV": -0.8}, "Al 3p": {"electrons_per_atom": 2.7, "centre_eV": -3.26, "lower_mark_eV": -5.8, "upper_mark_eV": -0.8}}, "states_at_the_fermi_level_per_eV_per_atom": 0.55, "mean_states_per_eV_per_atom_in_ranges_from_the_fermi_level": {"−1.5 to 0 eV": 0.76, "−0.3 to 0 eV": 0.66, "0 to 0.3 eV": 0.52, "0 to 1.5 eV": 0.68}, "shares_at_the_fermi_level_percent": {"Mn 3d": 58, "Ta 5d": 19, "Al 3p": 10, "the rest": 13}, "states_at_the_fermi_level_per_eV_per_atom_of_its_element": {"Mn 3d": 0.64, "Ta 5d": 0.41, "Al 3p": 0.23}}, "ground_state": {"method": "r²SCAN", "program": "our DFT code", "energy_above_hull_meV_per_atom": 24, "magnetic_order": "ferrimagnetic"}, "notes_on_the_results": {"notes": ["Within 1.5 eV of the Fermi level the density of states, per eV and atom and averaged over about 0.1 eV, is highest (1.01) at +0.65 eV. Within 1.5 eV of the Fermi level it is lowest (0.44) at +0.40 eV."]}, "run_times": {"this_property": ["Our DFT code, r²SCAN single point with density of states (4 atoms, 10×10×10 k-mesh, 19×19×19 k-mesh for the density of states, spin-polarised): 22 s on 4 vCPUs (AMD EPYC)."]}}